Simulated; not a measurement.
{"material": "Pt₃In on ZnO(10-10)", "family": "contacts to zinc oxide and gallium oxide", "design": {"semiconductor": "ZnO", "face": "(10-10)", "contact": "Pt3In"}, "name": "Pt₃In on ZnO(10-10)", "semiconductor": "ZnO", "semiconductor_face": "(10-10)", "contact": "Pt3In", "contact_structure": "relaxed from COD 9009698", "contact_space_group": "Pm-3m", "spin": "none, so any magnetic order is left out", "terminating_element": null, "segregated_element": null, "method": "Periodic cells of alternating semiconductor and contact, each with two interfaces and its own orientation of the contact, which takes the strain. The learned potential PET-MAD chose each cell's endings and arrangement. Our DFT code then relaxed all but the semiconductor's middle in r²SCAN (PAW, 480 eV). A barrier joins r²SCAN's Fermi level to the bulk's HSE06 band edges through the electrostatic potential in that middle, with spin–orbit coupling in the valence edge. It and the interface energy are means of the cell's two interfaces. The interface energy is against the bulk semiconductor and the strained contact, whose strain energy is the learned potential's, at the chemical potentials given, which are in the middle of any range that is left free, and against the pure element for any added atoms. That with no reservoir has each cell at the potentials that favour it least, of those that the two crystals allow. A relaxation has settled once its forces are under 0.12 eV/Å and the next step promises under 0.03 eV, or once they are under 0.35 eV/Å and two steps have gained under 0.03 eV.", "check_against_measurements": {"summary": "This method failed its comparison with measurements on such contacts. Against published electron barriers of 28 contacts on ZnO and β-Ga₂O₃, it was 0.57 eV off (root mean square), and 0.28 eV too low on average. The difference between two contacts was 0.75 eV off, which is worse than the 0.25 eV of predicting none, as it makes barriers vary with the metal far more than measured ones do. Compounds and interface energies are unchecked. That comparison came before the search was made to favour stoichiometric faces, and a rerun of most of its cases was still worse than predicting none. The calculated gaps of ZnO and β-Ga₂O₃ are only 2.50 and 4.19 eV, against a measured 3.35 (as quoted in Allen's thesis, University of Canterbury, 2008) and 4.88 (as quoted by Mock et al., Physical Review B 96, 245205, 2017), so hole barriers are probably too low. So these values are this method's, and aren't known to be a real contact's.", "properties": {}}, "notes": ["with one cell, the barrier is that of the arrangement found, and another search could give a different one", "every interface is clean and at 0 K; the search lets the outer 3 to 4 Å of each crystal mix, which for a reactive metal can take up most or all of the contact, as that may be only 11 Å thick", "the search is short and can miss the lowest arrangement, and the barriers have no image lowering or band bending", "the k-mesh is shifted to leave out the zone's centre, so states at a band's very edge aren't sampled; a negative barrier means that the Fermi level lies in the band, and its size is rough", "VASP supplied the band edges' small steps from the k-mesh to the true extrema, and the spin–orbit shift", "in choosing the cells, any more or less O than a stoichiometric face has was priced at whichever end of the semiconductor's range of chemical potentials favours it least"], "caution": "Some of these results are doubtful; see the notes after them.", "electron_barrier_eV": 0.25, "hole_barrier_eV": 2.25, "hse06_band_gap_eV": 2.5, "interface_energy_J_per_m2": 1.05, "interface_energy_with_no_reservoir_J_per_m2": 1.56, "values_are": "means over the cells", "cells_without_a_result": 0, "barrier_standard_error_eV": 0.27, "barrier_standard_error_is": "from the 0.27 eV by which such a contact's cells usually scatter", "chemical_potentials_against_the_elements_eV": {"Zn": -1.64, "O": -1.64, "Pt": -0.29, "In": -0.87}, "cells": [{"contact_face": "(110)", "contact_strains_percent": [6.3, -6.8], "area_angstrom2": 67.7, "formula": "In18O63Pt39Zn63", "electron_barrier_eV": 0.25, "hole_barrier_eV": 2.25, "interface_energy_J_per_m2": 1.05, "rough_electron_barriers_at_the_semiconductors_upper_and_lower_faces_from_the_field_in_its_middle_eV": [0.15, 0.36], "k_mesh": [4, 4, 1], "largest_force_eV_per_angstrom": 0.08, "relaxation_settled": true, "thickest_mixed_layer_angstrom": 0.0, "contact_atoms": 57, "contact_atoms_over_3.6_angstrom_from_the_semiconductors": 41, "structure_from_the_learned_potential": {"lattice_angstrom": [[6.478, 0.0, 0.0], [0.0, 10.451, 0.0], [0.272, 0.726, 36.848]], "species": ["Pt", "In", "Pt", "Pt", "In", "In", "Pt", "Pt", "Pt", "Pt", "Pt", "Pt", "Pt", "Pt", "In", "In", "In", "Pt", "In", "Zn", "Zn", "O", "O", "O", "Zn", "O", "Zn", "Zn", "O", "O", "Zn", "Zn", "O", "Zn", "O", "O", "Zn", "Zn", "O", "O", "Zn", "O", "O", "Zn", "O", "Zn", "O", "Zn", "Zn", "Zn", "O", "Zn", "O", "Zn", "O", "Zn", "O", "Zn", "O", "Zn", "O", "Zn", "O", "Zn", "O", "Zn", "O", "Zn", "O", "Zn", "O", "Zn", "O", "Zn", "O", "Zn", "O", "Zn", "O", "Zn", "O", "Zn", "O", "Zn", "O", "Zn", "O", "Zn", "O", "Zn", "O", "Zn", "O", "Zn", "O", "Zn", "O", "Zn", "O", "Zn", "O", "Zn", "O", "Zn", "O", "Zn", "O", "Zn", "O", "Zn", "O", "Zn", "O", "Zn", "Zn", "Zn", "O", "Zn", "O", "O", "O", "O", "Zn", "O", "Zn", "O", "O", "Zn", "Zn", "Zn", "O", "Zn", "Zn", "O", "O", "Zn", "O", "Zn", "O", "O", "O", "Zn", "Zn", "O", "Zn", "In", "In", "Pt", "In", "Pt", "Pt", "In", "In", "Pt", "Pt", "Pt", "Pt", "Pt", "Pt", "In", "In", "Pt", "Pt", "In", "Pt", "Pt", "Pt", "Pt", "Pt", "Pt", "Pt", "Pt", "Pt", "Pt", "In", "In", "In", "Pt", "Pt", "Pt", "Pt", "Pt", "Pt"], "cartesian_positions_angstrom": [[0.06, 5.568, -15.274], [2.351, 7.32, -15.255], [4.427, 9.094, -15.212], [2.277, 2.094, -15.15], [4.416, 3.868, -15.138], [0.171, 0.299, -15.109], [0.081, 7.976, -13.91], [2.273, 4.634, -13.793], [0.048, 2.979, -13.767], [4.361, 1.14, -13.675], [2.325, 9.805, -13.504], [4.212, 6.502, -13.32], [0.133, 5.494, -12.534], [0.201, 0.591, -12.358], [4.719, 9.03, -12.341], [2.308, 2.394, -12.177], [1.95, 7.442, -12.093], [4.971, 2.694, -11.472], [4.707, 5.21, -10.696], [1.644, 10.398, -10.337], [1.414, 5.184, -10.28], [1.692, 3.251, -10.218], [4.822, 8.702, -10.192], [1.632, 8.404, -10.197], [4.956, 0.33, -10.167], [3.119, 5.9, -9.431], [0.021, 2.593, -9.395], [3.419, 2.633, -9.387], [3.208, 0.615, -9.316], [6.311, 5.913, -9.309], [6.411, 7.901, -9.329], [3.284, 7.906, -9.259], [0.144, 0.612, -9.188], [3.215, 5.228, -7.522], [3.274, 3.249, -7.524], [0.006, 3.25, -7.524], [6.429, 5.227, -7.462], [3.233, 10.463, -7.445], [6.468, 8.453, -7.439], [3.238, 8.474, -7.41], [0.027, 10.428, -7.358], [1.601, 5.835, -6.568], [4.808, 5.849, -6.544], [1.637, 2.631, -6.578], [4.857, 0.64, -6.524], [4.88, 2.619, -6.55], [1.647, 0.656, -6.492], [1.609, 7.816, -6.519], [4.858, 7.828, -6.499], [4.855, 0.011, -4.655], [4.859, 8.482, -4.653], [4.854, 5.226, -4.663], [4.86, 3.246, -4.685], [1.623, 0.002, -4.643], [1.618, 8.471, -4.665], [1.62, 5.227, -4.674], [1.621, 3.247, -4.698], [3.239, 7.846, -3.74], [3.239, 5.866, -3.74], [3.239, 2.62, -3.74], [3.239, 0.64, -3.74], [6.478, 7.846, -3.74], [6.478, 5.866, -3.74], [6.478, 2.62, -3.74], [6.478, 0.64, -3.74], [6.478, 0.008, -1.87], [6.478, 8.479, -1.87], [6.478, 5.233, -1.87], [6.478, 3.253, -1.87], [3.239, 0.008, -1.87], [3.239, 8.479, -1.87], [3.239, 5.233, -1.87], [3.239, 3.253, -1.87], [4.858, 7.846, -0.935], [4.858, 5.866, -0.935], [4.858, 2.62, -0.935], [4.858, 0.64, -0.935], [1.619, 7.846, -0.935], [1.619, 5.866, -0.935], [1.619, 2.62, -0.935], [1.619, 0.64, -0.935], [1.619, 0.008, 0.935], [1.619, 8.479, 0.935], [1.619, 5.233, 0.935], [1.619, 3.253, 0.935], [4.858, 0.008, 0.935], [4.858, 8.479, 0.935], [4.858, 5.233, 0.935], [4.858, 3.253, 0.935], [6.478, 7.846, 1.87], [6.478, 5.866, 1.87], [6.478, 2.62, 1.87], [6.478, 0.64, 1.87], [3.239, 7.846, 1.87], [3.239, 5.866, 1.87], [3.239, 2.62, 1.87], [3.239, 0.64, 1.87], [3.239, 0.008, 3.74], [3.239, 8.479, 3.74], [3.239, 5.233, 3.74], [3.239, 3.253, 3.74], [6.478, 0.008, 3.74], [6.478, 8.479, 3.74], [6.478, 5.233, 3.74], [6.478, 3.253, 3.74], [1.617, 7.843, 4.635], [1.614, 5.864, 4.665], [1.621, 2.62, 4.678], [1.618, 0.64, 4.681], [4.861, 7.842, 4.652], [4.864, 5.864, 4.671], [4.857, 2.626, 4.675], [4.858, 0.644, 4.663], [1.586, 5.191, 6.502], [4.854, 10.438, 6.502], [4.907, 5.222, 6.523], [1.61, 8.5, 6.497], [1.607, 10.485, 6.552], [4.851, 3.245, 6.565], [4.882, 8.453, 6.545], [1.626, 3.217, 6.586], [3.234, 5.851, 7.359], [3.21, 7.827, 7.368], [3.258, 0.627, 7.458], [0.048, 7.813, 7.424], [6.44, 0.637, 7.47], [0.023, 5.842, 7.522], [6.461, 2.624, 7.512], [3.257, 2.593, 7.525], [3.221, 5.055, 9.11], [3.192, 8.52, 9.229], [6.348, 10.483, 9.316], [3.306, 10.502, 9.328], [0.075, 8.485, 9.339], [6.437, 3.245, 9.388], [0.059, 5.21, 9.438], [3.272, 3.13, 9.481], [4.849, 7.826, 9.804], [4.782, 5.929, 10.048], [1.595, 0.594, 10.072], [1.769, 5.832, 10.238], [1.557, 2.589, 10.366], [1.675, 7.849, 10.346], [4.821, 0.525, 10.503], [4.933, 2.612, 10.606], [3.472, 5.987, 11.803], [1.311, 10.362, 12.059], [0.201, 2.223, 12.591], [4.685, 10.108, 12.757], [2.545, 8.195, 12.8], [4.931, 4.248, 12.995], [0.369, 6.333, 13.07], [2.638, 2.944, 13.117], [0.295, 9.058, 14.249], [2.624, 5.498, 14.41], [4.698, 7.332, 14.318], [2.571, 0.367, 14.393], [4.801, 1.931, 14.51], [0.455, 3.865, 14.7], [2.532, 8.193, 15.754], [0.442, 1.118, 15.893], [0.435, 6.457, 15.848], [4.714, 9.856, 15.833], [4.732, 4.68, 15.957], [2.619, 2.862, 15.971], [4.76, 1.985, 17.393], [0.443, 3.714, 17.45], [0.402, 8.987, 17.256], [2.574, 0.262, 17.34], [2.554, 5.505, 17.333], [4.694, 7.269, 17.23], [4.724, 4.618, 18.797], [0.419, 1.117, 18.827], [2.564, 8.117, 18.698], [2.604, 2.849, 18.849], [4.733, 9.84, 18.753], [0.391, 6.381, 18.711], [2.572, 0.26, 20.235], [4.751, 1.974, 20.298], [4.724, 7.234, 20.13], [0.418, 8.968, 20.158], [0.402, 3.731, 20.24], [2.558, 5.505, 20.188]]}, "structure_relaxed_in_r2scan": {"lattice_angstrom": [[6.478, 0.0, 0.0], [0.0, 10.451, 0.0], [0.317, 0.697, 36.793]], "species": ["Pt", "In", "Pt", "Pt", "In", "In", "Pt", "Pt", "Pt", "Pt", "Pt", "Pt", "Pt", "Pt", "In", "In", "In", "Pt", "In", "Zn", "Zn", "O", "O", "O", "Zn", "O", "Zn", "Zn", "O", "O", "Zn", "Zn", "O", "Zn", "O", "O", "Zn", "Zn", "O", "O", "Zn", "O", "O", "Zn", "O", "Zn", "O", "Zn", "Zn", "Zn", "O", "Zn", "O", "Zn", "O", "Zn", "O", "Zn", "O", "Zn", "O", "Zn", "O", "Zn", "O", "Zn", "O", "Zn", "O", "Zn", "O", "Zn", "O", "Zn", "O", "Zn", "O", "Zn", "O", "Zn", "O", "Zn", "O", "Zn", "O", "Zn", "O", "Zn", "O", "Zn", "O", "Zn", "O", "Zn", "O", "Zn", "O", "Zn", "O", "Zn", "O", "Zn", "O", "Zn", "O", "Zn", "O", "Zn", "O", "Zn", "O", "Zn", "O", "Zn", "Zn", "Zn", "O", "Zn", "O", "O", "O", "O", "Zn", "O", "Zn", "O", "O", "Zn", "Zn", "Zn", "O", "Zn", "Zn", "O", "O", "Zn", "O", "Zn", "O", "O", "O", "Zn", "Zn", "O", "Zn", "In", "In", "Pt", "In", "Pt", "Pt", "In", "In", "Pt", "Pt", "Pt", "Pt", "Pt", "Pt", "In", "In", "Pt", "Pt", "In", "Pt", "Pt", "Pt", "Pt", "Pt", "Pt", "Pt", "Pt", "Pt", "Pt", "In", "In", "In", "Pt", "Pt", "Pt", "Pt", "Pt", "Pt"], "cartesian_positions_angstrom": [[-0.009, 5.53, -15.252], [2.305, 7.287, -15.276], [4.371, 9.023, -15.211], [2.191, 2.024, -15.074], [4.365, 3.78, -15.136], [0.116, 0.234, -15.13], [0.079, 7.978, -13.952], [2.276, 4.625, -13.773], [0.033, 3.062, -13.724], [4.382, 1.175, -13.678], [2.352, 9.868, -13.466], [4.232, 6.506, -13.361], [0.186, 5.598, -12.551], [0.196, 0.6, -12.386], [4.746, 9.044, -12.35], [2.262, 2.4, -12.13], [1.971, 7.542, -12.105], [4.919, 2.658, -11.455], [4.778, 5.188, -10.695], [1.636, 10.428, -10.352], [1.44, 5.22, -10.318], [1.684, 3.283, -10.175], [4.839, 8.709, -10.202], [1.651, 8.436, -10.184], [4.966, 0.329, -10.165], [3.156, 5.91, -9.458], [-0.001, 2.626, -9.392], [3.405, 2.652, -9.37], [3.209, 0.627, -9.326], [6.331, 5.922, -9.298], [6.428, 7.901, -9.339], [3.305, 7.908, -9.262], [0.147, 0.642, -9.191], [3.224, 5.242, -7.546], [3.275, 3.263, -7.509], [0.002, 3.257, -7.509], [6.437, 5.233, -7.462], [3.233, 10.467, -7.456], [6.474, 8.464, -7.442], [3.244, 8.48, -7.411], [0.031, 10.437, -7.369], [1.613, 5.842, -6.57], [4.811, 5.857, -6.543], [1.635, 2.638, -6.578], [4.858, 0.644, -6.526], [4.878, 2.624, -6.542], [1.65, 0.661, -6.493], [1.613, 7.821, -6.526], [4.866, 7.833, -6.504], [4.855, 0.011, -4.661], [4.86, 8.483, -4.653], [4.853, 5.229, -4.669], [4.86, 3.25, -4.675], [1.623, 0.002, -4.648], [1.618, 8.472, -4.667], [1.622, 5.229, -4.681], [1.621, 3.251, -4.691], [3.239, 7.846, -3.74], [3.239, 5.866, -3.74], [3.239, 2.62, -3.74], [3.239, 0.64, -3.74], [6.478, 7.846, -3.74], [6.478, 5.866, -3.74], [6.478, 2.62, -3.74], [6.478, 0.64, -3.74], [6.478, 0.008, -1.87], [6.478, 8.479, -1.87], [6.478, 5.233, -1.87], [6.478, 3.253, -1.87], [3.239, 0.008, -1.87], [3.239, 8.479, -1.87], [3.239, 5.233, -1.87], [3.239, 3.253, -1.87], [4.858, 7.846, -0.935], [4.858, 5.866, -0.935], [4.858, 2.62, -0.935], [4.858, 0.64, -0.935], [1.619, 7.846, -0.935], [1.619, 5.866, -0.935], [1.619, 2.62, -0.935], [1.619, 0.64, -0.935], [1.619, 0.008, 0.935], [1.619, 8.479, 0.935], [1.619, 5.233, 0.935], [1.619, 3.253, 0.935], [4.858, 0.008, 0.935], [4.858, 8.479, 0.935], [4.858, 5.233, 0.935], [4.858, 3.253, 0.935], [6.478, 7.846, 1.87], [6.478, 5.866, 1.87], [6.478, 2.62, 1.87], [6.478, 0.64, 1.87], [3.239, 7.846, 1.87], [3.239, 5.866, 1.87], [3.239, 2.62, 1.87], [3.239, 0.64, 1.87], [3.239, 0.008, 3.74], [3.239, 8.479, 3.74], [3.239, 5.233, 3.74], [3.239, 3.253, 3.74], [6.478, 0.008, 3.74], [6.478, 8.479, 3.74], [6.478, 5.233, 3.74], [6.478, 3.253, 3.74], [1.614, 7.848, 4.658], [1.613, 5.868, 4.662], [1.621, 2.621, 4.687], [1.617, 0.642, 4.676], [4.864, 7.842, 4.661], [4.864, 5.864, 4.67], [4.856, 2.633, 4.686], [4.858, 0.652, 4.651], [1.566, 5.209, 6.506], [4.843, 10.445, 6.49], [4.901, 5.238, 6.531], [1.578, 8.493, 6.523], [1.592, 10.477, 6.548], [4.84, 3.259, 6.572], [4.876, 8.464, 6.543], [1.609, 3.231, 6.587], [3.22, 5.857, 7.35], [3.21, 7.831, 7.381], [3.244, 0.654, 7.418], [0.01, 7.832, 7.505], [6.427, 0.653, 7.454], [0.012, 5.856, 7.532], [6.449, 2.641, 7.532], [3.239, 2.614, 7.54], [3.199, 5.089, 9.111], [3.172, 8.544, 9.202], [6.325, 10.497, 9.298], [3.28, 10.517, 9.282], [0.003, 8.491, 9.423], [6.42, 3.276, 9.408], [0.016, 5.253, 9.462], [3.233, 3.163, 9.492], [4.758, 7.94, 10.094], [4.749, 5.99, 10.038], [1.575, 0.621, 10.031], [1.742, 5.859, 10.25], [1.518, 2.597, 10.399], [1.676, 7.872, 10.35], [4.789, 0.598, 10.419], [4.925, 2.643, 10.613], [3.472, 5.946, 11.808], [1.355, 10.306, 11.995], [0.196, 2.091, 12.662], [4.775, 10.214, 12.701], [2.75, 8.26, 12.726], [4.939, 4.168, 12.946], [0.39, 6.291, 13.024], [2.625, 2.939, 13.114], [0.368, 8.998, 14.198], [2.656, 5.498, 14.381], [4.76, 7.33, 14.348], [2.595, 0.366, 14.356], [4.778, 1.955, 14.571], [0.479, 3.895, 14.672], [2.574, 8.201, 15.704], [0.473, 1.117, 15.854], [0.492, 6.457, 15.842], [4.771, 9.868, 15.783], [4.747, 4.688, 15.916], [2.61, 2.889, 16.033], [4.771, 1.978, 17.387], [0.426, 3.731, 17.406], [0.432, 8.982, 17.21], [2.604, 0.267, 17.282], [2.583, 5.502, 17.309], [4.736, 7.263, 17.182], [4.718, 4.596, 18.773], [0.442, 1.101, 18.76], [2.598, 8.111, 18.628], [2.602, 2.839, 18.858], [4.756, 9.83, 18.702], [0.409, 6.346, 18.675], [2.593, 0.242, 20.191], [4.758, 1.924, 20.272], [4.744, 7.202, 20.072], [0.448, 8.912, 20.08], [0.406, 3.703, 20.199], [2.559, 5.489, 20.161]]}}], "notes_on_the_results": {"notes": ["at electron barriers under 0.37 eV the Fermi level is inside r²SCAN's own conduction band, whose electrons may hold the barrier up", "the search could add or remove atoms at the chemical potentials given, as if from a reservoir, and the interface energy includes what that gained; had the two crystals been their only source, with pure elements left over, the same cells would give 1.56 J/m², or less if those elements reacted in turn"]}, "run_times": ["structure search with the learned potential PET-MAD (183 atoms): 1,220 s on 16 vCPUs (AMD EPYC).", "r²SCAN relaxation in our DFT code (183 atoms): 422 s on 16 vCPUs (Intel Xeon).", "r²SCAN single point in our DFT code (183 atoms): 1,287 s on 16 vCPUs (AMD EPYC)."]}